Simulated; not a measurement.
{"formula": "C18H32CuN2O8P2", "space_group": "P-1", "property": "Bader charges", "method": {"name": "r²SCAN+rVV10, with Bader's analysis of the density", "program": "our DFT code", "known_error": "In our tests on over 100 crystals, our DFT code's and VASP's mean charges of an element differed by 0.01 e in the median, and by about 0.3 e at most, in perchlorates, where our DFT code's match a calculation with all the electrons."}, "notes": ["Sites are numbered by element in the order of the structure's list, and are given only where an element's atoms differ by 0.05 e or more.", "A Bader charge is not an oxidation state: in a salt it's usually smaller, and in an alloy it also counts how the atoms share the space.", "Our own script averages the atoms' charges, and gives any maximum of the density on a bond between two like atoms of a non-metal or metalloid to those atoms.", "The remaining notes are on the crystal's structure and ground state.", "r²SCAN binds monovalent Cu in oxides too weakly against divalent Cu and the metal, by about 0.1 eV for each Cu atom in our test against measurement. So it makes Cu₂O unstable against CuO and Cu, though the real one is stable.", "Without a U, the gap in r²SCAN+rVV10 of a compound with moments on an open d shell can be several times too narrow.", "r²SCAN+rVV10 can choose the wrong magnetic order, or give one to a crystal that really has none."], "caution": "The crystal's structure or ground state is in some doubt; see the notes after the results.", "values": {"mean_charges_e": {"N": -1.31, "H": 0.15, "Cu": 1.25, "C": 0.05, "P": 3.6, "O": -1.44}, "charges_of_unlike_sites_e": {"H1": 0.12, "H2": 0.03, "H3": 0.0, "H4": 0.63, "H5": 0.01, "H6": 0.06, "H7": -0.01, "H8": 0.61, "H9": 0.01, "H10": -0.01, "H11": 0.03, "H12": 0.1, "H13": 0.67, "H14": 0.11, "H15": 0.01, "H16": 0.02, "C1": -0.03, "C2": 0.53, "C3": -0.55, "C4": -0.02, "C5": -0.02, "C6": -0.03, "C7": 0.56, "C8": 0.0, "C9": 0.0, "O1": -1.25, "O2": -1.49, "O3": -1.53, "O4": -1.48}, "mean_basin_volumes_Å3": {"N": 12.2, "H": 5.5, "Cu": 9.6, "C": 9.9, "P": 3.5, "O": 16.8}}, "structure": {"cell": {"a": 6.625, "b": 9.015, "c": 9.696, "alpha": 79.07, "beta": 83.19, "gamma": 74.16}, "sites": [["N", "2i", 0.1881, 0.9877, 0.8234], ["H", "2i", 0.0251, 0.0739, 0.2769], ["H", "2i", 0.017, 0.493, 0.8003], ["H", "2i", 0.0305, 0.4927, 0.6172], ["H", "2i", 0.0076, 0.2834, 0.0528], ["H", "2i", 0.0858, 0.3136, 0.7353], ["H", "2i", 0.1809, 0.9335, 0.4931], ["H", "2i", 0.1759, 0.7538, 0.3913], ["H", "2i", 0.2472, 0.2473, 0.0105], ["H", "2i", 0.2713, 0.5676, 0.493], ["H", "2i", 0.3324, 0.3303, 0.3896], ["H", "2i", 0.3559, 0.3347, 0.2056], ["H", "2i", 0.3506, 0.9465, 0.3065], ["H", "2i", 0.3597, 0.4612, 0.9375], ["H", "2i", 0.4247, 0.0429, 0.9078], ["H", "2i", 0.448, 0.6568, 0.3787], ["H", "2i", 0.452, 0.6148, 0.7128], ["Cu", "1a", 0, 0, 0], ["C", "2i", 0.0144, 0.5669, 0.2795], ["C", "2i", 0.1237, 0.9571, 0.7086], ["C", "2i", 0.248, 0.5632, 0.273], ["C", "2i", 0.2414, 0.9611, 0.581], ["C", "2i", 0.2889, 0.6404, 0.3908], ["C", "2i", 0.3803, 0.3935, 0.2885], ["C", "2i", 0.3753, 0.0196, 0.8137], ["C", "2i", 0.4358, 0.9973, 0.5678], ["C", "2i", 0.4981, 0.9744, 0.3103], ["P", "2i", 0.315, 0.6735, 0.1038], ["O", "2i", 0.1403, 0.2024, 0.0669], ["O", "2i", 0.2231, 0.8466, 0.1079], ["O", "2i", 0.2473, 0.6123, 0.9861], ["O", "2i", 0.4367, 0.3554, 0.9074]], "relaxed_in": "r²SCAN+rVV10", "starting_structure": "a measured one from the Crystallography Open Database"}, "ground_state": {"method": "r²SCAN+rVV10", "program": "our DFT code", "energy_above_hull_meV_per_atom": 127, "magnetic_order": "ferromagnetic", "kind_of_order_is_decided_in_this_method": false}, "notes_on_the_results": {"notes": ["The basins leave out 3% of the cell, where the density is under 0.001 electrons per bohr³.", "The remaining notes are on the crystal's structure and ground state.", "Its volume ends 5% smaller than in the measured structure from which it began. The calculation leaves out thermal and zero-point expansion.", "The magnetic order is undecided, since the lowest states are too close to rank with confidence."]}, "run_times": {"this_property": ["Our DFT code, r²SCAN+rVV10 single point with Bader charges (63 atoms, 80 k-points, spin-polarised): 94 s on 16 vCPUs (AMD EPYC)."]}}